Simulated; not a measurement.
{"formula": "RbTi2(PO4)3", "space_group": "R-3c", "property": "the elastic constants, and the bulk, shear and Young's moduli", "method": {"name": "small strains, starting from the crystal as relaxed in PBE+D3", "program": "our DFT code", "run_in": "PBE+D3", "as_run": ["Our DFT code strained the relaxed crystal, in PBE+D3."], "by_quantity": ["bulk modulus: PBE+D3, Hill's mean"], "in_general": "The cell is strained slightly along each independent direction, its atoms are relaxed, and the elastic constants are read from the stresses, in the ground state's own method and magnetic order. The moduli are Hill's means for a dense polycrystal at 0 K. They say how a perfect crystal gives at first, and nothing of when it yields or breaks. Our DFT code, VASP or ABINIT gives the forces and stresses, and our own scripts fit the constants to them. Outside our DFT code they also relax the atoms, and they correct VASP's stress for its cutoff."}, "notes": ["Our DFT code strained the relaxed crystal, in PBE+D3."], "structure": {"cell": {"a": 8.366, "c": 23.77}, "sites": [["Rb", "6b", 0, 0, 0], ["Ti", "12c", 0, 0, 0.151], ["P", "18e", 0.2787, 0, 0.25], ["O", "36f", 0.0319, 0.201, 0.8979], ["O", "36f", 0.067, 0.2126, 0.1993]], "relaxed_in": "PBE+D3", "starting_structure": "a measured one from the Crystallography Open Database"}, "values": {"bulk_modulus_in_GPa": 116, "shear_modulus_in_GPa": 57, "Young's_modulus_in_GPa": 147}, "notes_on_the_results": {"notes": ["Elastic constants in GPa (atoms relaxed under strains of about 1%, x along a and y in the plane of a and b): C₁₁ = 162, C₁₂ = 66.0, C₁₃ = 101, C₃₃ = 222, C₄₄ = 79.8, C₁₄ = −11.4.", "A polycrystal, by Hill's mean: bulk modulus 116 GPa, shear modulus 57.1 GPa, Young's modulus 147 GPa, Poisson's ratio 0.29."]}, "run_times": {"this_calculation": ["Our DFT code, PBE+D3 relaxation in a fixed cell for the elastic constants, 5 runs (36 atoms, 50 k-points): from 8 s (4 steps) to 30 s (6 steps) on 16 vCPUs, summing to 98 s."]}}